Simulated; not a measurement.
{"formula": "LiZnAsO4·H2O", "space_group": "Pna2_1", "property": "band gap under pressure", "method": {"name": "r²SCAN, from cells of slightly less and more volume with the shape and atoms relaxed, at 0 K", "program": "dft", "known_error": "In our tests of r²SCAN on nine mostly stiff crystals without moments, the gap's dE/d ln V was on average 1.0 eV from the measured one and its dE/dP 7 meV per GPa, though a soft crystal's error per GPa can be many times that."}, "notes": ["The remaining notes are on the crystal's structure and ground state.", "The gap in r²SCAN is typically 20 to 30% too narrow, by our tests."], "values": {"gap_slope_with_pressure_meV_per_GPa": 39.0, "gap_slope_with_log_volume_eV": -1.38, "least_direct_gap_slope_with_log_volume_eV": -1.9, "hydrostatic_bulk_modulus_GPa": 35.3}, "structure": {"cell": {"a": 11.032, "b": 8.221, "c": 5.098}, "sites": [["Li", "4a", 0.1827, 0.1737, 0], ["Zn", "4a", 0.1222, 0.3685, 0.499], ["H", "4a", 0.0167, 0.9609, 0.3431], ["H", "4a", 0.035, 0.8312, 0.5677], ["As", "4a", 0.1674, 0.5828, 0.9945], ["O", "4a", 0.0182, 0.0838, 1.0028], ["O", "4a", 0.0418, 0.6842, 0.9034], ["O", "4a", 0.1639, 0.3923, 0.867], ["O", "4a", 0.183, 0.5665, 0.3239], ["O", "4a", 0.2115, 0.1803, 0.3694]], "relaxed_in": "r²SCAN", "starting_structure": "a measured one from the Crystallography Open Database"}, "ground_state": {"method": "r²SCAN", "program": "dft", "energy_above_hull_meV_per_atom": 15, "band_gap_eV": 4.01, "magnetic_order": "none"}, "notes_on_the_results": {"notes": ["With 2% less and more volume (steps of 0.02 in ln V), and the shape and atoms relaxed, the pressure changes by +0.75 and −0.66 GPa, which is a bulk modulus of 35.3 GPa. Each 1% of volume changes a by 0.21%, b by 0.41% and c by 0.38%.", "The r²SCAN gap changes by +29 meV when squeezed and by −26 meV when stretched, so dE/d ln V is −1.38 eV and dE/dP is 39.0 meV per GPa.", "The least direct gap changes by +39 meV when squeezed and by −37 meV when stretched, so its dE/d ln V is −1.90 eV and its dE/dP is 53.9 meV per GPa."]}, "run_times": {"this_property": ["r²SCAN relaxation in a fixed cell, 6 runs (40 atoms, 96 k-points): from 36 s (3 steps) to 68 s (7 steps) on 16 vCPUs (AMD EPYC), summing to 5.6 min.", "r²SCAN single point with band energies, 3 runs (40 atoms, 24 k-points, bands at 52 k-points): 20 to 27 s each on 16 vCPUs (AMD EPYC), summing to 73 s.", "Together these used 1.8 vCPU-hours."]}}